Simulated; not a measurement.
{"formula": "SrTiO3", "space_group": "I4/mcm", "property": "Raman spectrum", "method": {"name": "harmonic modes at Γ, from force constants, Born charges and Raman tensors by perturbation theory in r²SCAN, with Placzek's formula for a powder's areas at 532 nm and 300 K, off resonance", "program": "The DFT code, with our own scripts for the modes, their symmetries and their areas", "known_error": "In our tests on 40 insulators, half of 110 measured Raman lines were met within 1.4%, and nine in ten within 7%; none of those crystals had an imaginary mode at Γ."}, "notes": ["Strongest means of largest area. Widths aren't calculated, and a narrow line may stand taller.", "Only a few kinds of bond are examined in naming a mode's motion, so it may also stretch others.", "The remaining notes are on the crystal's structure and ground state.", "The gap in r²SCAN is typically 20 to 30% too narrow, by our tests."], "caution": "Some of these results are doubtful; see the notes after them.", "structure": {"cell": {"a": 5.518, "c": 7.827}, "sites": [["Sr", "4b", 0, 0.5, 0.25], ["Ti", "4c", 0, 0, 0], ["O", "4a", 0, 0, 0.25], ["O", "8h", 0.2333, 0.7333, 0]], "relaxed_in": "r²SCAN", "starting_structure": "a calculated one from the Open Quantum Materials Database"}, "values": {"lines_allowed_by_symmetry": 7, "strongest_line_cm-1": null, "strongest_line_percent_of_area": null, "strongest_line_efficiency_1e-9_per_cm_per_sr": null, "total_efficiency_1e-9_per_cm_per_sr": null, "lines": [{"frequency_cm-1": 26, "symmetry": "Eg", "area_percent_of_strongest": null, "kinetic_energy_and_motion": "O 100%"}, {"frequency_cm-1": 88, "symmetry": "A1g", "area_percent_of_strongest": null, "kinetic_energy_and_motion": "O 100%"}, {"frequency_cm-1": 139, "symmetry": "Eg", "area_percent_of_strongest": null, "kinetic_energy_and_motion": "Sr 99%"}, {"frequency_cm-1": 142, "symmetry": "B2g", "area_percent_of_strongest": null, "kinetic_energy_and_motion": "Sr 100%"}, {"frequency_cm-1": 444, "symmetry": "B2g", "area_percent_of_strongest": null, "kinetic_energy_and_motion": "O 100%"}, {"frequency_cm-1": 445, "symmetry": "Eg", "area_percent_of_strongest": null, "kinetic_energy_and_motion": "O 100%"}, {"frequency_cm-1": 474, "symmetry": "B1g", "area_percent_of_strongest": null, "kinetic_energy_and_motion": "O 100%; stretches Ti–O"}], "optical_modes_by_where_symmetry_allows_them": {"Raman": "A1g + B1g + 2B2g + 3Eg", "infrared": "3A2u + 5Eu", "neither Raman nor infrared": "A1u + 2A2g + B1u"}, "mean_electronic_permittivity": 5.65}, "measured": ["The measured highest infrared-active phonon that isn't an LO mode is 546 cm⁻¹, at room temperature, by infrared reflectivity, on a bulk crystal, for the crystal whose published structure has space group Pm-3m (Xu et al., Nature Communications, 2024).", "A measured frequency includes anharmonicity, which a harmonic one leaves out, and a mode that the measurement doesn't see can lie higher.", "Measured on SrTiO3 (perovskite, Pm-3m): electronic permittivity 5.2.", "Measured on SrTiO3 (Pm-3m): electronic permittivity 6.1 (refractive index squared)."], "ground_state": {"method": "r²SCAN", "program": "dft", "energy_above_hull_meV_per_atom": 0, "magnetic_order": "none"}, "notes_on_the_results": {"notes": ["Its lines under 50 cm⁻¹ aren't counted among the strongest, in the shares or in the efficiencies. They lie close to the laser's own line, and their areas go nearly as the inverse square of an unsure frequency. As calculated, and in percent of the strongest line above 50 cm⁻¹, the area is 87 at 26 cm⁻¹.", "By the unsettled areas, the line of largest area above 50 cm⁻¹, at 88 cm⁻¹ and of symmetry A1g, has an efficiency of 58.5 × 10⁻⁹ per cm and steradian, and 57% of the area of all the lines above 50 cm⁻¹. Together, they have 103 × 10⁻⁹ per cm and steradian.", "No strongest line or area counts as a value, since the structure is unstable as calculated.", "In the vibration at 88 cm⁻¹, with the largest move of an atom taken as 0.1 Å, the first-order changes of length include −0.07 to +0.07 Å for Sr–O (2.67 to 2.86 Å long, and changing most at 2.86).", "For the three strongest lines above 50 cm⁻¹ by the unsettled areas, the sites with at least 15% of the kinetic energy are: O2 (100%) in the A1g line at 88 cm⁻¹; Sr (100%) in the B2g line at 142 cm⁻¹; O2 (100%) in the B1g line at 474 cm⁻¹. An element's sites are numbered in the structure's order.", "With a least direct gap of only 2.31 eV in r²SCAN, the Raman strengths are rough, and in our test a gap of 1.2 eV gave ZnO the wrong strongest line. They grow fast as a gap narrows, so any error in the gap shows in them, and a laser of 2.33 eV that is near the real gap, or above it, gives other strengths, by resonance.", "An imaginary frequency means that in r²SCAN the crystal would distort along that vibration. Moving the atoms along the vibration at 88i cm⁻¹ would lower the space group to Ima2 or Fmm2, or further, depending on how its components are combined.", "An imaginary mode, Eu at 88i cm⁻¹, isn't Raman-active, and so isn't among the lines.", "Its harmonic spectrum, by frozen waves, has a mode of 87i cm⁻¹ at Γ, so the crystal may distort at 0 K, and all of this is for the undistorted structure.", "The remaining notes are on the crystal's structure and ground state.", "The crystal's relaxation began in space group Cmcm with 20 atoms in the primitive cell, and ended within 0.03 Å of the higher symmetry of space group I4/mcm."]}, "run_times": {"this_property": ["r²SCAN DFPT Γ-point phonons, permittivity and Born charges with their ground state (10 atoms, 5×5×5 k-mesh, further k-points of its own for the field's response): 17 s on 16 vCPUs (AMD EPYC).", "r²SCAN DFPT Raman tensors and χ⁽²⁾ with their ground state (10 atoms, 4×4×4 k-mesh, 5×5×5 k-mesh for the density and further k-points of its own for the field's response): 37 s on 16 vCPUs (AMD EPYC).", "Together these used 14 vCPU-minutes."]}}